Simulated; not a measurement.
{"formula": "BaCaPb2Cl8", "space_group": "Pmmm", "property": "refractive index and optical absorption", "method": {"name": "r²SCAN+rVV10 by independent particles, moved to HSE06's gap, without excitons, local fields, phonons or spin–orbit coupling", "program": "dft", "known_error": "In our tests on 54 crystals with direct gaps over 1.2 eV, it missed the refractive index measured below the gap by 3% on average, while Abbe numbers were about a quarter too high, and absorption near the edge was often only half the measured."}, "notes": ["If p, d or f levels of Pb form a band edge, spin–orbit coupling mixes them, which can brighten a weak or forbidden transition, though not one that parity forbids, and can shrink the spread between polarisations.", "The onsets share the error of HSE06's gap. In our tests on ten halides of Tl or Pb, HSE06 without spin–orbit coupling missed the measured gap by 0.3 eV on average, either way.", "In our tests on five halides of Tl or Pb, HSE06's gap with the coupling was 0.4 to 1.0 eV narrower than the measured one.", "Coordinates of k are in the reciprocal axes of the conventional cell.", "The remaining notes are on the crystal's structure and ground state.", "Without spin–orbit coupling, the gap in r²SCAN+rVV10 of a halide of Tl or Pb is typically about 10% too narrow.", "With spin–orbit coupling a gap in r²SCAN+rVV10 is usually too narrow, so it needn't be nearer the real one than the gap without."], "caution": "Some of these results are doubtful; see the notes after them.", "structure": {"cell": {"a": 4.983, "b": 6.967, "c": 9.757}, "sites": [["Ba", "1a", 0, 0, 0], ["Ca", "1c", 0, 0, 0.5], ["Pb", "2t", 0.5, 0.5, 0.2606], ["Cl", "2o", 0.5, 0.2612, 0], ["Cl", "2p", 0.5, 0.2363, 0.5], ["Cl", "4u", 0, 0.2512, 0.267]], "relaxed_in": "r²SCAN+rVV10", "starting_structure": "a calculated one from the Alexandria database"}, "values": {"refractive_index_at_long_wavelengths": 1.93, "electronic_permittivity": 3.71, "refractive_index_at_589_nm": 1.98, "refractive_index_at_589_nm_by_polarisation": {"along a": 1.97, "along b": 1.98, "along c": 1.98}, "birefringence_at_long_wavelengths": 0.006, "birefringence_at_589_nm": 0.007, "abbe_number": 26, "onset_of_direct_absorption_at_1_per_μm_eV": 4.88, "onset_above_band_gap_eV": 0.61, "onset_of_direct_absorption_at_10_per_μm_eV": 5.34, "direct_absorption_at_589_nm_per_μm": 0, "efficiency_of_an_ideal_solar_cell_0.5_μm_thick_by_direct_absorption_percent": 0.0}, "ground_state": {"method": "r²SCAN+rVV10", "program": "dft", "energy_above_hull_meV_per_atom": 41, "magnetic_order": "none"}, "notes_on_the_results": {"notes": ["Every transition is moved up by 0.61 eV, which makes the least direct gap 4.27 eV, as in HSE06. That is also its band gap.", "The transition across r²SCAN+rVV10's least direct gap, at the zone-boundary point k = (0, 0.5, 0), is forbidden or nearly so: its Kane energy 2|p|²/m is under 0.01 eV. The first transition at that point whose mean Kane energy is 1 eV or more lies 0.56 eV higher.", "Direct absorption that is under 1 per μm, but can still matter in a thick piece, begins at the least direct gap of 4.27 eV.", "Some polarisation reaches 1 per μm at 4.83 eV, and at 4.98 eV all of them do, a spread of 0.15 eV. By axis, it is first reached at 4.83 eV along a, 4.98 eV along b and 4.90 eV along c.", "Up to 11 eV, the mean ε₂, smoothed by 0.1 eV, has peaks of 8.0 at 6.3 eV and 3.4 at 9.4 eV.", "Spin–orbit coupling, which is left out, narrows the least direct gap by 0.49 eV, and may move the onsets by as much.", "The remaining notes are on the crystal's structure and ground state.", "The crystal's relaxation began in space group P2/m with 12 atoms in the primitive cell, and ended within 0.03 Å of the higher symmetry of space group Pmmm."]}, "run_times": {"this_property": ["HSE06 single point with band energies (12 atoms, 16 k-points, bands at 3 k-points): 7 s on 16 vCPUs (AMD EPYC).", "r²SCAN+rVV10 single point with independent-particle optics (12 atoms, 48 k-points, 24-point k-mesh for the optics, 123 bands, k·p interpolation between the k-points): 2.0 min on 4 vCPUs (Intel Xeon).", "r²SCAN+rVV10 single point with independent-particle optics (12 atoms, 48 k-points, 1 k-point for the optics, 40 empty bands): 46 s on 4 vCPUs (Intel Xeon).", "Together these used 13 vCPU-minutes."]}}